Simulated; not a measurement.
{"subject": "Diffusion of Rh along the (11-21)[1-100] symmetric tilt boundary of Ru (hcp)", "series": ["Solutes and the host's own atoms diffusing along the (11-21)[1-100] symmetric tilt boundary of Ru (hcp), in which the moving element changes", "Diffusion of Rh along grain boundaries of Ru (hcp), in which the boundary changes", "Diffusion of Rh along the (11-21)[1-100] symmetric tilt boundary of metals, in which the host changes"], "method": "Plane-wave PAW r²SCAN, at a cutoff of 450 eV, with no spin–orbit coupling, zero-point energy, tunnelling or entropy. The periodic cell has 160 sites and one defect, 9.4 Å from its images. Its size is fixed, as are the atoms at its second boundary, 12.9 Å away. The perfect crystal's cell has 96 sites, and meshes that are about as dense. A learned potential proposed the defect's forms and the hops between them, some of several atoms at once, within about 4.5 Å of the boundary. An optimiser of ours then relaxed on r²SCAN's forces the forms that might be lowest, and the forms and saddles of the lowest routes, aiming at 0.03 eV/Å, on 5 k-points and with a Gaussian smearing of 0.25 eV. Those runs had no spin. Hops in which atoms pass from site to site in a ring round the cell were left out. Each relaxed hop was traced from end to end, in steps that move no atom by more than about 1 Å, so a short one may have no points but its ends and its top. No frequencies were calculated. Each energy is a single point on 29 k-points, with a search for lower electronic states, extrapolated from a smearing of 0.15 eV. There the program solves a few k-points and interpolates to the rest, and the search's trials take a coarser mesh. The other methods are such single points on r²SCAN's deciding structures, on 29 k-points, scaled to their own volume of Ru: PBEsol (360 eV, lengths × 0.9954) and RPBE (360 eV, lengths × 1.0116). Lengths, charges and moments are r²SCAN's. A route is a chain of hops that carries Rh on without end, at least partly along the named direction, and its migration barrier is its highest point over that defect's lowest form. A guest and its vacancy or extra atom travel together, within about half the cell's width, so routes on which they part are left out. Each activation energy counts from the lowest state in its own cell, so where the boundary binds the mover it can have a higher one than the crystal and still carry more. An activation energy adds the cost of forming that defect from the lowest state of Rh in the same cell, with the host's atoms taken from or given to the perfect crystal.", "known_errors": "In random cases without a gap, a second search, twice as hard and on another potential, changed the easiest direction's value by 0.03 eV on average (2% of the mean value), and by over 0.1 eV in 4 of 32, and the other direction's by 0.02 eV on average (1% of the mean value), and by over 0.1 eV in 3 of 32. In tests, mostly of metals' grain boundaries, a new search in a cell of about twice the area changed the easiest direction's value by 0.15 eV on average (8% of the mean value), and by over 0.1 eV in 7 of 12, and the other direction's by 0.13 eV on average (6% of the mean value), and by over 0.1 eV in 3 of 11. One ordered boundary or interface at 0 K isn't a real one, which is more disordered and has many routes.", "lab_check": "This sort missed its lab check, of activation energies in metals. Differences between guests in one metal were off by 0.41 eV, or 148% of their measured size. Differences between metals' self-diffusion were off by 0.50 eV, or 54% of their measured size. Most guests' measurements are of the triple product, which includes segregation, and were compared with the route's top over the guest in the perfect crystal. The median of three of our higher-energy boundaries stood for a polycrystal. Each was taken in its easiest direction, though a real polycrystal needs the harder ones too.", "clean_boundary": {"method": "r²SCAN", "crystal": "hcp", "disorientation_deg": 35.21, "energy_J_m2": 0.995, "excess_volume_A": 0.05, "work_of_separation_J_m2": 6.13, "roomiest_hole_radius_A": 1.89, "roomiest_hole_radius_in_the_bulk_A": 1.89, "repeat_in_coincidence_cells": 1, "found_by": "A search of 2,897 trials on interatomic potentials, ranked by the learned PET-MAD, varied the grains' slide, the boundary's number of atoms and its repeat, at the crystal's composition. r²SCAN relaxed the lowest candidates, and this is the lowest of those that ended soundly, or the simplest that ties with it."}, "in_the_perfect_crystal": [{"defect": "Rh on a site", "searched": {"PET-MAD": {"starts": 5, "forms": 1}, "r²SCAN": {"forms": 1}}, "forms": [{"form": "A", "Rh": {"neighbours_A": {"Ru": [2.65, 2.65, 2.65, 2.65, 2.65, 2.65, 2.71, 2.71, 2.71, 2.71, 2.71, 2.71]}, "next_atom_beyond_those_A": 3.78, "Voronoi_volume_A3": 13.6, "from_the_nearest_Ru_site_A": 0.0, "Bader_charge_e": -0.23}, "over_the_lowest_form_eV": {"r²SCAN": 0.0}}], "lowest_form_over_the_lowest_state_of_Rh_here_eV": {"r²SCAN": 0.0, "PBEsol": 0.0, "RPBE": 0.0}}, {"defect": "Rh in place of Ru, with one Ru vacancy", "searched": {"PET-MAD": {"starts": 40, "forms": 10, "paths": 33}, "r²SCAN": {"forms": 8, "paths": 3, "further_tops_looked_at": 3}}, "forms": [{"form": "A", "Rh": {"neighbours_A": {"Ru": [2.64, 2.64, 2.65, 2.65, 2.66, 2.66, 2.69, 2.7, 2.72, 2.72, 2.74]}, "next_atom_beyond_those_A": 3.75, "Voronoi_volume_A3": 14.6, "from_the_nearest_Ru_site_A": 0.02, "Bader_charge_e": -0.23}, "emptiest_Ru_site_before_it_was_emptied": {"neighbours_A": {"Ru": [2.64, 2.64, 2.64, 2.64, 2.64, 2.64, 2.7, 2.7, 2.7, 2.7, 2.7, 2.7]}, "next_atom_beyond_those_A": 3.78, "Voronoi_volume_A3": 13.5}, "nearest_atom_to_that_site_now_A": 2.61, "Rh_to_that_A": 2.69, "over_the_lowest_form_eV": {"r²SCAN": 0.0}}, {"form": "B", "Rh": {"neighbours_A": {"Ru": [2.64, 2.64, 2.64, 2.65, 2.65, 2.65, 2.7, 2.7, 2.7, 2.7, 2.7, 2.7]}, "next_atom_beyond_those_A": 3.78, "Voronoi_volume_A3": 13.5, "from_the_nearest_Ru_site_A": 0.0, "Bader_charge_e": -0.23}, "emptiest_Ru_site_before_it_was_emptied": {"neighbours_A": {"Ru": [2.64, 2.64, 2.64, 2.64, 2.64, 2.64, 2.7, 2.7, 2.7, 2.7, 2.7, 2.7]}, "next_atom_beyond_those_A": 3.78, "Voronoi_volume_A3": 13.5}, "nearest_atom_to_that_site_now_A": 2.59, "Rh_to_that_A": 4.26, "over_the_lowest_form_eV": {"r²SCAN": 0.07}}, {"form": "C", "Rh": {"neighbours_A": {"Ru": [2.65, 2.65, 2.65, 2.65, 2.65, 2.66, 2.71, 2.71, 2.71, 2.71, 2.71, 2.71]}, "next_atom_beyond_those_A": 3.78, "Voronoi_volume_A3": 13.6, "from_the_nearest_Ru_site_A": 0.0, "Bader_charge_e": -0.22}, "emptiest_Ru_site_before_it_was_emptied": {"neighbours_A": {"Ru": [2.64, 2.64, 2.64, 2.64, 2.64, 2.64, 2.7, 2.7, 2.7, 2.7, 2.7, 2.7]}, "next_atom_beyond_those_A": 3.78, "Voronoi_volume_A3": 13.5}, "nearest_atom_to_that_site_now_A": 2.61, "Rh_to_that_A": 4.68, "over_the_lowest_form_eV": {"r²SCAN": 0.09}}, {"form": "D", "Rh": {"neighbours_A": {"Ru": [2.65, 2.65, 2.65, 2.65, 2.65, 2.65, 2.7, 2.7, 2.71, 2.71, 2.72, 2.72]}, "next_atom_beyond_those_A": 3.77, "Voronoi_volume_A3": 13.6, "from_the_nearest_Ru_site_A": 0.01, "Bader_charge_e": -0.22}, "emptiest_Ru_site_before_it_was_emptied": {"neighbours_A": {"Ru": [2.64, 2.64, 2.64, 2.64, 2.64, 2.64, 2.7, 2.7, 2.7, 2.7, 2.7, 2.7]}, "next_atom_beyond_those_A": 3.78, "Voronoi_volume_A3": 13.5}, "nearest_atom_to_that_site_now_A": 2.61, "Rh_to_that_A": 4.69, "over_the_lowest_form_eV": {"r²SCAN": 0.11}}], "lowest_form_over_the_lowest_state_of_Rh_here_eV": {"r²SCAN": 2.76, "PBEsol": 2.99, "RPBE": 2.59}, "main_hops": [{"hop": 1, "between_forms": ["A", "A"], "atoms_that_move_A": [["Rh", 2.67]], "Rh_at_the_top": {"neighbours_A": {"Ru": [2.4, 2.46, 2.46, 2.57, 2.8, 2.8, 2.81, 2.81]}, "next_atom_beyond_those_A": 3.47, "Voronoi_volume_A3": 16.8, "Bader_charge_e": -0.12}, "top_over_its_two_ends_eV": {"r²SCAN": [2.26, 2.26]}, "top_over_the_lowest_form_eV": {"r²SCAN": 2.26}}, {"hop": 2, "between_forms": ["A", "A"], "atoms_that_move_A": [["Ru", 2.69]], "Ru_at_the_top": {"neighbours_A": {"Ru": [2.37, 2.44, 2.44, 2.8, 2.8, 2.8, 2.8], "Rh": [2.57]}, "next_atom_beyond_those_A": 3.47, "Voronoi_volume_A3": 16.7, "Bader_charge_e": 0.12}, "top_over_its_two_ends_eV": {"r²SCAN": [2.32, 2.32]}, "top_over_the_lowest_form_eV": {"r²SCAN": 2.32}}, {"hop": 3, "between_forms": ["A", "D"], "atoms_that_move_A": [["Ru", 2.68]], "Ru_at_the_top": {"neighbours_A": {"Ru": [2.39, 2.44, 2.44, 2.55, 2.8, 2.81, 2.82, 2.82]}, "next_atom_beyond_those_A": 3.47, "Voronoi_volume_A3": 16.8, "Bader_charge_e": 0.09}, "top_over_its_two_ends_eV": {"r²SCAN": [2.4, 2.29]}, "top_over_the_lowest_form_eV": {"r²SCAN": 2.4}}], "lowest_route_in_any_direction": {"hops_in_a_repeat": 5, "repeat_A": 2.7, "highest_hop": 3, "migration_barrier_eV": {"r²SCAN": 2.4, "PBEsol": 2.47, "RPBE": 2.2}}}, {"defect": "Rh as an interstitial, or on a site beside an interstitial Ru atom", "not_calculated": "The learned potential put this defect's forms, and any routes that it found, over 1 eV above another's."}], "at_the_boundary": [{"defect": "Rh on a site", "searched": {"PET-MAD": {"starts": 23, "forms": 7}, "r²SCAN": {"forms": 6}}, "forms": [{"form": "A", "Rh": {"height_A": 0.72, "neighbours_A": {"Ru": [2.55, 2.59, 2.61, 2.66, 2.66, 2.66, 2.67, 2.67, 2.72, 2.72, 2.97, 3.11]}, "next_atom_beyond_those_A": 3.41, "Voronoi_volume_A3": 13.9, "from_the_nearest_Ru_site_A": 0.02, "Bader_charge_e": -0.23}, "over_the_lowest_form_eV": {"r²SCAN": 0.0}}, {"form": "B", "Rh": {"height_A": 1.94, "neighbours_A": {"Ru": [2.6, 2.63, 2.66, 2.66, 2.68, 2.68, 2.69, 2.71, 2.71, 2.73, 2.74, 2.82]}, "next_atom_beyond_those_A": 3.62, "Voronoi_volume_A3": 13.8, "from_the_nearest_Ru_site_A": 0.01, "Bader_charge_e": -0.24}, "over_the_lowest_form_eV": {"r²SCAN": 0.05}}, {"form": "C", "Rh": {"height_A": 2.61, "neighbours_A": {"Ru": [2.63, 2.64, 2.65, 2.65, 2.66, 2.67, 2.68, 2.71, 2.71, 2.72, 2.72, 2.74]}, "next_atom_beyond_those_A": 3.72, "Voronoi_volume_A3": 13.6, "from_the_nearest_Ru_site_A": 0.0, "Bader_charge_e": -0.23}, "over_the_lowest_form_eV": {"r²SCAN": 0.07}}], "lowest_form_over_the_lowest_state_of_Rh_here_eV": {"r²SCAN": 0.0, "PBEsol": 0.0, "RPBE": 0.0}}, {"defect": "Rh in place of Ru, with one Ru vacancy", "searched": {"PET-MAD": {"starts": 267, "forms": 241, "paths": 679}, "r²SCAN": {"forms": 54, "paths": 35, "further_tops_looked_at": 26}}, "forms": [{"form": "A", "Rh": {"height_A": 0.59, "neighbours_A": {"Ru": [2.62, 2.63, 2.64, 2.67, 2.67, 2.7, 2.7, 2.76, 2.76, 3.05, 3.05, 3.21]}, "next_atom_beyond_those_A": 3.69, "Voronoi_volume_A3": 15.9, "from_the_nearest_Ru_site_A": 0.18, "Bader_charge_e": -0.2}, "emptiest_Ru_site_before_it_was_emptied": {"height_A": 0.72, "neighbours_A": {"Ru": [2.52, 2.57, 2.61, 2.64, 2.65, 2.65, 2.66, 2.67, 2.7, 2.72, 2.99, 3.11]}, "next_atom_beyond_those_A": 3.41, "Voronoi_volume_A3": 13.7}, "nearest_atom_to_that_site_now_A": 2.35, "Rh_to_that_A": 2.35, "over_the_lowest_form_eV": {"r²SCAN": 0.0}}, {"form": "B", "Rh": {"height_A": 0.04, "neighbours_A": {"Ru": [2.54, 2.62, 2.64, 2.69, 2.69, 2.7, 2.71, 2.74, 2.77, 2.82, 2.85]}, "next_atom_beyond_those_A": 3.66, "Voronoi_volume_A3": 15.3, "from_the_nearest_Ru_site_A": 0.08, "Bader_charge_e": -0.24}, "emptiest_Ru_site_before_it_was_emptied": {"height_A": 0.72, "neighbours_A": {"Ru": [2.52, 2.57, 2.61, 2.64, 2.65, 2.65, 2.66, 2.67, 2.7, 2.72, 2.99, 3.11]}, "next_atom_beyond_those_A": 3.41, "Voronoi_volume_A3": 13.7}, "nearest_atom_to_that_site_now_A": 2.37, "Rh_to_that_A": 2.54, "over_the_lowest_form_eV": {"r²SCAN": 0.03}}, {"form": "C", "Rh": {"height_A": 0.04, "neighbours_A": {"Ru": [2.58, 2.6, 2.62, 2.64, 2.64, 2.65, 2.7, 2.72, 2.74, 2.83, 2.88]}, "next_atom_beyond_those_A": 3.61, "Voronoi_volume_A3": 14.6, "from_the_nearest_Ru_site_A": 0.06, "Bader_charge_e": -0.25}, "emptiest_Ru_site_before_it_was_emptied": {"height_A": 0.72, "neighbours_A": {"Ru": [2.52, 2.57, 2.61, 2.64, 2.65, 2.65, 2.66, 2.67, 2.7, 2.72, 2.99, 3.11]}, "next_atom_beyond_those_A": 3.41, "Voronoi_volume_A3": 13.7}, "nearest_atom_to_that_site_now_A": 2.38, "Rh_to_that_A": 2.62, "over_the_lowest_form_eV": {"r²SCAN": 0.05}}, {"form": "D", "Rh": {"height_A": 1.93, "neighbours_A": {"Ru": [2.63, 2.64, 2.65, 2.65, 2.66, 2.71, 2.71, 2.72, 2.72, 2.73, 2.74]}, "next_atom_beyond_those_A": 3.65, "Voronoi_volume_A3": 14.8, "from_the_nearest_Ru_site_A": 0.06, "Bader_charge_e": -0.24}, "emptiest_Ru_site_before_it_was_emptied": {"height_A": 0.72, "neighbours_A": {"Ru": [2.52, 2.57, 2.61, 2.64, 2.65, 2.65, 2.66, 2.67, 2.7, 2.72, 2.99, 3.11]}, "next_atom_beyond_those_A": 3.41, "Voronoi_volume_A3": 13.7}, "nearest_atom_to_that_site_now_A": 2.37, "Rh_to_that_A": 2.6, "over_the_lowest_form_eV": {"r²SCAN": 0.06}}, {"form": "E", "Rh": {"height_A": 0.0, "neighbours_A": {"Ru": [2.61, 2.62, 2.63, 2.63, 2.64, 2.66, 2.7, 2.71, 2.76, 2.8, 2.83, 2.86]}, "next_atom_beyond_those_A": 3.61, "Voronoi_volume_A3": 13.9, "from_the_nearest_Ru_site_A": 0.01, "Bader_charge_e": -0.26}, "emptiest_Ru_site_before_it_was_emptied": {"height_A": 0.72, "neighbours_A": {"Ru": [2.52, 2.57, 2.61, 2.64, 2.65, 2.65, 2.66, 2.67, 2.7, 2.72, 2.99, 3.11]}, "next_atom_beyond_those_A": 3.41, "Voronoi_volume_A3": 13.7}, "nearest_atom_to_that_site_now_A": 2.37, "Rh_to_that_A": 4.39, "over_the_lowest_form_eV": {"r²SCAN": 0.07}}, {"form": "F", "Rh": {"height_A": 0.74, "neighbours_A": {"Ru": [2.54, 2.61, 2.61, 2.63, 2.64, 2.65, 2.65, 2.71, 2.73, 2.74, 3.0, 3.19]}, "next_atom_beyond_those_A": 3.36, "Voronoi_volume_A3": 13.9, "from_the_nearest_Ru_site_A": 0.03, "Bader_charge_e": -0.2}, "emptiest_Ru_site_before_it_was_emptied": {"height_A": 0.72, "neighbours_A": {"Ru": [2.52, 2.57, 2.61, 2.64, 2.65, 2.65, 2.66, 2.67, 2.7, 2.72, 2.99, 3.11]}, "next_atom_beyond_those_A": 3.41, "Voronoi_volume_A3": 13.7}, "nearest_atom_to_that_site_now_A": 2.38, "Rh_to_that_A": 5.02, "over_the_lowest_form_eV": {"r²SCAN": 0.1}}, {"form": "G", "Rh": {"height_A": 0.66, "neighbours_A": {"Ru": [2.58, 2.6, 2.64, 2.64, 2.65, 2.68, 2.7, 2.75, 2.75, 2.77]}, "next_atom_beyond_those_A": 3.12, "Voronoi_volume_A3": 15.2, "from_the_nearest_Ru_site_A": 0.13, "Bader_charge_e": -0.22}, "emptiest_Ru_site_before_it_was_emptied": {"height_A": 0.0, "neighbours_A": {"Ru": [2.58, 2.58, 2.61, 2.61, 2.65, 2.65, 2.71, 2.71, 2.78, 2.78, 2.85, 2.85]}, "next_atom_beyond_those_A": 3.63, "Voronoi_volume_A3": 13.7}, "nearest_atom_to_that_site_now_A": 2.41, "Rh_to_that_A": 2.48, "over_the_lowest_form_eV": {"r²SCAN": 0.17}}, {"form": "H", "Rh": {"height_A": 0.67, "neighbours_A": {"Ru": [2.58, 2.59, 2.61, 2.65, 2.68, 2.68, 2.68, 2.69, 2.71, 2.74, 2.86, 3.09]}, "next_atom_beyond_those_A": 3.39, "Voronoi_volume_A3": 13.9, "from_the_nearest_Ru_site_A": 0.07, "Bader_charge_e": -0.23}, "emptiest_Ru_site_before_it_was_emptied": {"height_A": 0.0, "neighbours_A": {"Ru": [2.58, 2.58, 2.61, 2.61, 2.65, 2.65, 2.71, 2.71, 2.78, 2.78, 2.85, 2.85]}, "next_atom_beyond_those_A": 3.63, "Voronoi_volume_A3": 13.7}, "nearest_atom_to_that_site_now_A": 2.41, "Rh_to_that_A": 4.36, "over_the_lowest_form_eV": {"r²SCAN": 0.21}}, {"form": "I", "Rh": {"height_A": 0.04, "neighbours_A": {"Ru": [2.56, 2.57, 2.6, 2.62, 2.65, 2.67, 2.72, 2.75, 2.75, 2.86, 2.86, 2.91]}, "next_atom_beyond_those_A": 3.61, "Voronoi_volume_A3": 13.9, "from_the_nearest_Ru_site_A": 0.04, "Bader_charge_e": -0.23}, "emptiest_Ru_site_before_it_was_emptied": {"height_A": 0.0, "neighbours_A": {"Ru": [2.58, 2.58, 2.61, 2.61, 2.65, 2.65, 2.71, 2.71, 2.78, 2.78, 2.85, 2.85]}, "next_atom_beyond_those_A": 3.63, "Voronoi_volume_A3": 13.7}, "nearest_atom_to_that_site_now_A": 2.42, "Rh_to_that_A": 5.04, "over_the_lowest_form_eV": {"r²SCAN": 0.28}}], "lowest_form_over_the_lowest_state_of_Rh_here_eV": {"r²SCAN": 1.84, "PBEsol": 2.04, "RPBE": 1.74}, "main_hops": [{"hop": 1, "between_forms": ["G", "B"], "atoms_that_move_A": [["Rh", 2.41]], "Rh_at_the_top": {"height_A": 0.27, "neighbours_A": {"Ru": [2.42, 2.49, 2.56, 2.6, 2.73, 3.0, 3.01, 3.01]}, "next_atom_beyond_those_A": 3.26, "Voronoi_volume_A3": 17.1, "Bader_charge_e": -0.14}, "top_over_its_two_ends_eV": {"r²SCAN": [1.07, 1.21]}, "top_over_the_lowest_form_eV": {"r²SCAN": 1.24}}, {"hop": 2, "between_forms": ["A", "one that isn't listed"], "atoms_that_move_A": [["Ru", 2.4]], "Ru_at_the_top": {"height_A": 0.28, "neighbours_A": {"Ru": [2.4, 2.49, 2.53, 2.59, 2.76, 2.99, 3.0], "Rh": [2.99]}, "next_atom_beyond_those_A": 3.22, "Voronoi_volume_A3": 16.9, "Bader_charge_e": 0.07}, "top_over_the_lowest_form_eV": {"r²SCAN": 1.27}}, {"hop": 3, "between_forms": ["one that isn't listed", "one that isn't listed"], "atoms_that_move_A": [["Ru", 2.43]], "Ru_at_the_top": {"height_A": 0.27, "neighbours_A": {"Ru": [2.39, 2.48, 2.54, 2.59, 2.74, 3.0, 3.0, 3.01]}, "next_atom_beyond_those_A": 3.25, "Voronoi_volume_A3": 16.9, "Bader_charge_e": 0.06}, "top_over_the_lowest_form_eV": {"r²SCAN": 1.34}}, {"hop": 4, "between_forms": ["one that isn't listed", "one that isn't listed"], "atoms_that_move_A": [["Ru", 2.45]], "Ru_at_the_top": {"height_A": 0.27, "neighbours_A": {"Ru": [2.39, 2.49, 2.54, 2.59, 2.73, 2.98, 2.99, 3.01]}, "next_atom_beyond_those_A": 3.25, "Voronoi_volume_A3": 16.9, "Bader_charge_e": 0.06}, "top_over_the_lowest_form_eV": {"r²SCAN": 1.35}}, {"hop": 5, "between_forms": ["one that isn't listed", "H"], "atoms_that_move_A": [["Ru", 2.47]], "Ru_at_the_top": {"height_A": 0.27, "neighbours_A": {"Ru": [2.39, 2.49, 2.54, 2.59, 2.75, 3.0, 3.0, 3.0]}, "next_atom_beyond_those_A": 3.25, "Voronoi_volume_A3": 16.9, "Bader_charge_e": 0.06}, "top_over_the_lowest_form_eV": {"r²SCAN": 1.36}}, {"hop": 6, "between_forms": ["F", "H"], "atoms_that_move_A": [["Ru", 2.41]], "Ru_at_the_top": {"height_A": 0.27, "neighbours_A": {"Ru": [2.39, 2.49, 2.54, 2.58, 2.75, 3.0, 3.0, 3.02]}, "next_atom_beyond_those_A": 3.21, "Voronoi_volume_A3": 16.9, "Bader_charge_e": 0.06}, "top_over_its_two_ends_eV": {"r²SCAN": [1.26, 1.15]}, "top_over_the_lowest_form_eV": {"r²SCAN": 1.36}}, {"hop": 7, "between_forms": ["E", "I"], "atoms_that_move_A": [["Ru", 2.46]], "Ru_at_the_top": {"height_A": 0.27, "neighbours_A": {"Ru": [2.39, 2.49, 2.54, 2.58, 2.75, 3.0, 3.0, 3.0]}, "next_atom_beyond_those_A": 3.23, "Voronoi_volume_A3": 16.9, "Bader_charge_e": 0.06}, "top_over_its_two_ends_eV": {"r²SCAN": [1.31, 1.1]}, "top_over_the_lowest_form_eV": {"r²SCAN": 1.38}}], "lowest_route_along_[1-100]": {"hops_in_a_repeat": 26, "repeat_A": {"[1-100]": 4.68, "[11-2-6]": 0.0}, "highest_hop": 6, "migration_barrier_eV": {"r²SCAN": 1.36, "PBEsol": 1.4, "RPBE": 1.26}}, "lowest_route_along_[11-2-6]": {"hops_in_a_repeat": 27, "repeat_A": {"[1-100]": 2.34, "[11-2-6]": 4.47}, "highest_hop": 7, "migration_barrier_eV": {"r²SCAN": 1.38, "PBEsol": 1.42, "RPBE": 1.27}}}, {"defect": "Rh as an interstitial, or on a site beside an interstitial Ru atom", "not_calculated": "The learned potential put this defect's forms, and any routes that it found, over 1 eV above another's."}], "result": {"in the perfect crystal": {"carried_in_r²SCAN_by": "Rh in place of Ru, with one Ru vacancy", "activation_energy_eV": {"r²SCAN": 5.16, "PBEsol": 5.46, "RPBE": 4.8}}, "along [1-100]": {"carried_in_r²SCAN_by": "Rh in place of Ru, with one Ru vacancy", "activation_energy_eV": {"r²SCAN": 3.21, "PBEsol": 3.44, "RPBE": 3.0}}, "along [11-2-6]": {"carried_in_r²SCAN_by": "Rh in place of Ru, with one Ru vacancy", "activation_energy_eV": {"r²SCAN": 3.22, "PBEsol": 3.46, "RPBE": 3.01}}, "segregation_energy_eV_negative_if_bound": {"r²SCAN": -0.08, "PBEsol": -0.08, "RPBE": -0.07}, "easiest_top_over_the_lowest_state_in_the_perfect_crystal_eV": {"r²SCAN": 3.13, "PBEsol": 3.36, "RPBE": 2.92}, "easiest_direction_less_the_perfect_crystal_eV": {"r²SCAN": -1.95, "PBEsol": -2.02, "RPBE": -1.8}, "agreement": "The methods agree on the sign. In r²SCAN, PBEsol and RPBE the activation energy is lower along the boundary. They span 0.22 eV, or 11% of the largest.", "with_the_segregation_energy_counted": {"about": "That difference plus the segregation energy is the change in the activation energy of the flux of Rh, while it's dilute and in equilibrium with the perfect crystal. A strongly bound one soon fills its sites, and then gains less.", "easiest_direction_less_the_perfect_crystal_eV": {"r²SCAN": -2.03, "PBEsol": -2.1, "RPBE": -1.88}, "agreement": "The methods agree on the sign. In r²SCAN, PBEsol and RPBE that flux has a lower activation energy along the boundary. They span 0.22 eV, or 10% of the largest."}, "log10_rates": {"about": "The common logarithm of (kT/h) exp(−E/kT), per second, with that activation energy as E. The prefactor is assumed, and entropies and correlation are left out, so it may be off by a few powers of ten.", "at_100_C": {"easiest direction": {"r²SCAN": -30.5, "PBEsol": -33.6, "RPBE": -27.6, "spread": 6.0}, "perfect crystal": {"r²SCAN": -56.8, "PBEsol": -60.9, "RPBE": -51.9, "spread": 9.0}}, "at_400_C": {"easiest direction": {"r²SCAN": -10.9, "PBEsol": -12.6, "RPBE": -9.3, "spread": 3.3}, "perfect crystal": {"r²SCAN": -25.5, "PBEsol": -27.7, "RPBE": -22.8, "spread": 4.9}}}}, "structures": {"of": "Rh in place of Ru, with one Ru vacancy, at the boundary, relaxed in r²SCAN", "cell_A": [[9.3673, 0.0, 0.0], [-4.6836, 8.9433, 0.0], [0.0, 0.0, 25.8807]], "boundary_at_z_A": 12.94, "symbols": "Ru Ru Ru Ru Ru Ru Ru Ru Ru Ru Ru Ru Ru Ru Ru Ru Ru Ru Ru Ru Ru Ru Ru Ru Ru Ru Ru Ru Ru Ru Ru Ru Ru Ru Ru Ru Ru Ru Ru Ru Ru Ru Ru Ru Ru Ru Ru Ru Ru Ru Ru Ru Ru Ru Ru Ru Ru Ru Ru Ru Ru Ru Ru Ru Ru Ru Ru Ru Ru Ru Ru Ru Ru Ru Ru Ru Ru Ru Ru Ru Ru Ru Ru Ru Ru Ru Ru Ru Ru Ru Ru Ru Ru Ru Ru Ru Ru Ru Ru Ru Ru Ru Ru Ru Ru Ru Ru Ru Ru Ru Ru Ru Ru Ru Ru Ru Ru Ru Ru Ru Ru Ru Ru Ru Ru Ru Ru Ru Ru Ru Ru Ru Ru Ru Ru Ru Ru Ru Ru Ru Ru Ru Ru Ru Ru Ru Ru Ru Ru Ru Ru Ru Ru Ru Ru Ru Ru Ru Rh", "lowest_form_A": [[2.34, 2.52, 0.0], [1.03, 0.38, 0.72], [0.16, 2.82, 1.34], [3.35, 0.81, 1.94], [1.33, 0.81, 23.94], [-0.16, 2.82, 24.54], [3.65, 0.38, 25.16], [0.0, 6.99, 0.0], [-1.31, 4.85, 0.72], [-2.18, 7.29, 1.34], [1.01, 5.28, 1.94], [-1.01, 5.28, 23.94], [-2.5, 7.29, 24.54], [1.31, 4.85, 25.16], [7.02, 2.52, 0.0], [5.72, 0.38, 0.72], [4.84, 2.82, 1.34], [8.03, 0.81, 1.94], [6.02, 0.81, 23.94], [4.53, 2.82, 24.54], [8.33, 0.38, 25.16], [4.68, 6.99, 0.0], [3.38, 4.85, 0.72], [2.5, 7.29, 1.34], [5.69, 5.28, 1.94], [3.68, 5.28, 23.94], [2.18, 7.29, 24.54], [5.99, 4.85, 25.16], [2.49, 3.23, 2.61], [0.96, 1.2, 3.25], [0.18, 3.66, 3.89], [3.3, 1.63, 4.55], [2.52, 4.07, 5.2], [0.96, 2.04, 5.84], [2.51, 0.01, 6.48], [3.29, 2.45, 7.12], [0.17, 0.42, 7.76], [0.94, 2.86, 8.41], [2.51, 0.83, 9.06], [-1.39, 3.28, 9.71], [0.14, 1.26, 10.34], [0.96, 3.68, 11.03], [2.51, 1.66, 11.61], [-0.04, 1.94, 12.97], [1.33, 4.08, 13.66], [2.18, 1.63, 14.26], [-0.95, 3.64, 14.94], [-0.14, 1.21, 15.56], [1.39, 3.26, 16.16], [2.17, 0.8, 16.81], [-0.94, 2.83, 17.48], [-0.17, 0.38, 18.12], [1.38, 2.42, 18.77], [2.17, -0.01, 19.4], [-0.96, 2.02, 20.04], [2.17, 4.06, 20.69], [1.38, 1.61, 21.33], [-0.18, 3.65, 21.99], [3.72, 1.2, 22.63], [2.19, 3.22, 23.27], [0.15, 7.7, 2.61], [-1.38, 5.67, 3.25], [-2.16, 8.13, 3.89], [0.96, 6.1, 4.54], [0.17, 8.54, 5.2], [-1.39, 6.51, 5.84], [0.17, 4.48, 6.48], [0.95, 6.92, 7.11], [-2.17, 4.89, 7.77], [-1.39, 7.33, 8.41], [0.16, 5.3, 9.07], [-3.72, 7.76, 9.7], [-2.21, 5.72, 10.36], [-1.35, 8.14, 11.01], [0.13, 6.12, 11.63], [-3.66, 8.6, 12.22], [-2.39, 6.44, 12.98], [-1.02, 8.58, 13.65], [-0.16, 6.1, 14.26], [-3.34, 8.09, 14.86], [-2.49, 5.68, 15.5], [-0.96, 7.72, 16.18], [-0.16, 5.28, 16.84], [-3.29, 7.29, 17.46], [-2.5, 4.86, 18.12], [-0.96, 6.9, 18.77], [-0.17, 4.46, 19.41], [-3.3, 6.5, 20.04], [-0.18, 8.53, 20.69], [-0.96, 6.09, 21.34], [-2.52, 8.12, 21.99], [1.37, 5.67, 22.63], [-0.15, 7.69, 23.27], [7.18, 3.23, 2.61], [5.65, 1.2, 3.26], [4.86, 3.66, 3.89], [7.98, 1.63, 4.54], [7.2, 4.07, 5.2], [5.64, 2.04, 5.84], [7.2, 0.01, 6.48], [7.98, 2.45, 7.13], [4.86, 0.42, 7.76], [5.63, 2.87, 8.43], [7.2, 0.83, 9.06], [3.28, 3.28, 9.71], [4.81, 1.26, 10.35], [5.64, 3.69, 11.0], [7.14, 1.68, 11.6], [3.36, 4.11, 12.22], [4.73, 2.02, 12.98], [6.89, 1.68, 14.21], [3.72, 3.66, 14.88], [4.53, 1.23, 15.54], [6.07, 3.25, 16.18], [6.86, 0.8, 16.81], [3.73, 2.83, 17.48], [4.51, 0.39, 18.12], [6.07, 2.43, 18.73], [6.86, -0.01, 19.4], [3.73, 2.02, 20.04], [6.85, 4.05, 20.68], [6.07, 1.62, 21.34], [4.5, 3.64, 21.99], [8.4, 1.2, 22.63], [6.87, 3.22, 23.27], [4.84, 7.7, 2.61], [3.31, 5.68, 3.25], [2.52, 8.13, 3.89], [5.64, 6.1, 4.54], [4.86, 8.54, 5.19], [3.3, 6.51, 5.84], [4.85, 4.48, 6.48], [5.64, 6.92, 7.11], [2.51, 4.89, 7.76], [3.29, 7.33, 8.41], [4.84, 5.31, 9.06], [0.95, 7.75, 9.7], [2.47, 5.73, 10.34], [3.33, 8.16, 11.0], [4.82, 6.15, 11.62], [1.02, 8.57, 12.21], [2.34, 6.43, 12.94], [3.67, 8.55, 13.68], [4.58, 6.04, 14.23], [1.34, 8.13, 14.87], [2.19, 5.7, 15.54], [3.74, 7.69, 16.16], [4.52, 5.26, 16.81], [1.39, 7.3, 17.46], [2.17, 4.87, 18.12], [3.73, 6.89, 18.76], [4.51, 4.46, 19.4], [1.38, 6.5, 20.04], [4.51, 8.52, 20.68], [3.72, 6.09, 21.34], [2.16, 8.12, 21.99], [6.06, 5.67, 22.63], [4.53, 7.69, 23.27], [-1.43, 4.08, 12.35]], "top_of_the_easiest_route_A": [[2.34, 2.52, 0.0], [1.03, 0.38, 0.72], [0.16, 2.82, 1.34], [3.35, 0.81, 1.94], [1.33, 0.81, 23.94], [-0.16, 2.82, 24.54], [3.65, 0.38, 25.16], [0.0, 6.99, 0.0], [-1.31, 4.85, 0.72], [-2.18, 7.29, 1.34], [1.01, 5.28, 1.94], [-1.01, 5.28, 23.94], [-2.5, 7.29, 24.54], [1.31, 4.85, 25.16], [7.02, 2.52, 0.0], [5.72, 0.38, 0.72], [4.84, 2.82, 1.34], [8.03, 0.81, 1.94], [6.02, 0.81, 23.94], [4.53, 2.82, 24.54], [8.33, 0.38, 25.16], [4.68, 6.99, 0.0], [3.38, 4.85, 0.72], [2.5, 7.29, 1.34], [5.69, 5.28, 1.94], [3.68, 5.28, 23.94], [2.18, 7.29, 24.54], [5.99, 4.85, 25.16], [2.5, 3.21, 2.61], [0.98, 1.18, 3.25], [0.19, 3.63, 3.89], [3.32, 1.59, 4.54], [2.53, 4.02, 5.2], [0.98, 1.99, 5.84], [2.53, -0.05, 6.48], [3.32, 2.38, 7.12], [0.2, 0.34, 7.75], [0.98, 2.77, 8.4], [2.54, 0.76, 9.05], [-1.37, 3.15, 9.72], [0.2, 1.17, 10.32], [1.02, 3.58, 10.97], [2.52, 1.54, 11.65], [0.12, 1.95, 12.88], [1.29, 4.23, 13.58], [2.18, 1.71, 14.29], [-0.99, 3.75, 14.91], [-0.14, 1.3, 15.54], [1.33, 3.35, 16.17], [2.14, 0.88, 16.81], [-0.98, 2.93, 17.46], [-0.19, 0.47, 18.12], [1.36, 2.5, 18.76], [2.15, 0.05, 19.4], [-0.98, 2.08, 20.04], [2.15, 4.1, 20.69], [1.37, 1.65, 21.34], [-0.2, 3.68, 21.99], [3.71, 1.22, 22.63], [2.18, 3.24, 23.27], [0.16, 7.69, 2.61], [-1.37, 5.65, 3.25], [-2.15, 8.1, 3.89], [0.98, 6.06, 4.55], [0.19, 8.49, 5.2], [-1.36, 6.46, 5.84], [0.19, 4.42, 6.47], [0.98, 6.85, 7.15], [-2.15, 4.8, 7.76], [-1.36, 7.25, 8.4], [0.2, 5.21, 9.05], [-3.66, 7.66, 9.7], [-2.18, 5.62, 10.34], [-1.35, 8.05, 10.96], [0.1, 5.9, 11.61], [-3.66, 8.48, 12.22], [-2.21, 6.41, 12.86], [-0.92, 8.6, 13.54], [-0.18, 6.2, 14.34], [-3.33, 8.18, 14.82], [-2.56, 5.78, 15.5], [-1.0, 7.82, 16.18], [-0.22, 5.36, 16.82], [-3.33, 7.38, 17.46], [-2.55, 4.94, 18.12], [-0.98, 6.97, 18.76], [-0.2, 4.52, 19.41], [-3.32, 6.55, 20.04], [-0.19, 8.57, 20.69], [-0.98, 6.13, 21.34], [-2.54, 8.15, 21.99], [1.37, 5.69, 22.63], [-0.16, 7.71, 23.27], [7.18, 3.21, 2.61], [5.66, 1.18, 3.25], [4.88, 3.63, 3.89], [8.0, 1.59, 4.54], [7.22, 4.02, 5.2], [5.66, 1.98, 5.84], [7.22, -0.05, 6.48], [8.01, 2.38, 7.12], [4.88, 0.34, 7.76], [5.66, 2.77, 8.4], [7.22, 0.72, 9.07], [3.33, 3.19, 9.72], [4.86, 1.15, 10.36], [5.7, 3.53, 10.98], [7.11, 1.37, 11.73], [3.44, 4.08, 12.32], [4.77, 1.95, 12.86], [5.82, 4.21, 13.57], [6.85, 1.77, 14.3], [3.64, 3.77, 14.9], [4.53, 1.31, 15.54], [6.02, 3.36, 16.18], [6.84, 0.91, 16.84], [3.7, 2.91, 17.47], [4.49, 0.47, 18.12], [6.04, 2.5, 18.77], [6.83, 0.05, 19.41], [3.7, 2.08, 20.04], [6.83, 4.1, 20.68], [6.05, 1.66, 21.34], [4.49, 3.68, 21.99], [8.39, 1.22, 22.63], [6.86, 3.24, 23.27], [4.84, 7.69, 2.61], [3.32, 5.65, 3.25], [2.53, 8.1, 3.89], [5.66, 6.06, 4.54], [4.87, 8.49, 5.19], [3.32, 6.46, 5.84], [4.88, 4.42, 6.47], [5.67, 6.85, 7.11], [2.54, 4.82, 7.79], [3.33, 7.25, 8.41], [4.88, 5.21, 9.06], [0.99, 7.64, 9.77], [2.54, 5.64, 10.36], [3.41, 8.06, 10.96], [4.93, 6.0, 11.58], [1.68, 7.34, 12.67], [3.65, 8.7, 13.65], [4.32, 6.2, 14.17], [1.32, 8.26, 14.96], [2.14, 5.8, 15.56], [3.7, 7.81, 16.16], [4.47, 5.37, 16.81], [1.36, 7.4, 17.47], [2.13, 4.94, 18.1], [3.7, 6.97, 18.76], [4.49, 4.52, 19.4], [1.36, 6.55, 20.05], [4.49, 8.58, 20.68], [3.71, 6.13, 21.33], [2.15, 8.15, 21.99], [6.05, 5.69, 22.63], [4.52, 7.71, 23.27], [-1.38, 3.92, 12.25]]}, "run_times": ["search for forms and paths on the learned potential PET-MAD, 16 runs (95 to 160 atoms): 2 to 2,223 s each on 8 vCPUs (AMD EPYC, Intel Xeon).", "search for forms and paths on the learned potential PET-MAD, 2 runs (159 to 161 atoms): 3,460 to 9,700 s each on 16 vCPUs (AMD EPYC).", "force constants on the learned potential PET-MAD, from which DFT's optimiser starts, 29 runs (159 to 160 atoms): 40 to 304 s each on 8 vCPUs (AMD EPYC, Intel Xeon).", "r²SCAN relaxations of forms, paths and saddles in the DFT code, 30 runs (159 to 160 atoms): 14 to 250 s each on one H100.", "r²SCAN single point, with a search for lower electronic states, in the DFT code, 20 runs (159 to 160 atoms): 58 to 72 s each on one H100.", "PBEsol stresses of the perfect crystal, for its lattice, in the DFT code (2 atoms): 13 s on 16 vCPUs (AMD EPYC).", "PBEsol single point, with a search for lower electronic states, in the DFT code, 7 runs (159 to 160 atoms): 27 to 31 s each on one H100.", "RPBE stresses of the perfect crystal, for its lattice, in the DFT code (2 atoms): 13 s on 16 vCPUs (AMD EPYC).", "RPBE single point, with a search for lower electronic states, in the DFT code, 8 runs (159 to 160 atoms): 29 to 36 s each on one H100.", "PBEsol single point, with a search for lower electronic states, in the DFT code (160 atoms): 29 s on one H200.", "r²SCAN relaxations of forms, paths and saddles in the DFT code, 9 runs (95 to 96 atoms): 211 to 660 s each on 8 vCPUs (AMD EPYC 9755).", "r²SCAN single point, with a search for lower electronic states, in the DFT code, 9 runs (95 to 96 atoms): 676 to 1,341 s each on 8 vCPUs (AMD EPYC, AMD EPYC 9755).", "PBEsol single point, with a search for lower electronic states, in the DFT code, 4 runs (95 to 96 atoms): 238 to 681 s each on 8 vCPUs (AMD EPYC, AMD EPYC 9755).", "RPBE single point, with a search for lower electronic states, in the DFT code, 4 runs (95 to 96 atoms): 251 to 671 s each on 8 vCPUs (AMD EPYC, AMD EPYC 9755)."]}